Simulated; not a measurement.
{"formula": "FrNa2NbO4", "space_group": "I-42m", "property": "spin–orbit splittings at the band edges", "method": {"name": "r²SCAN with spin–orbit coupling", "program": "dft", "known_error": "In our tests on 11 semiconductors with no atom heavier than tellurium, r²SCAN's split-off energies were typically 5% under the measured ones (in Carrier and Wei, arXiv:cond-mat/0403409), while its gaps are usually too narrow, and its spin splittings have had only one test against measurement (Sakano et al., arXiv:1205.3005)."}, "notes": ["The bands, and so the gap, were made self-consistent with spin–orbit coupling, with no atom moved.", "The remaining notes are on the crystal's structure and ground state.", "Nearly all the compounds of Fr from which the hull is built are copies of like elements' compounds, so a missing competing phase is likelier than usual.", "In a wide-gap oxide of Ti, V, Nb, Ta, Mo or W, the gap in r²SCAN is typically 0 to 15% below the measured edge of absorption, by our tests.", "With spin–orbit coupling a gap in r²SCAN is usually too narrow, so it needn't be nearer the real one than the gap without."], "caution": "Some of these results are doubtful; see the notes after them.", "values": {"r²SCAN_gap_without_the_coupling_eV": 4.11, "r²SCAN_gap_with_the_coupling_eV": 3.91, "valence_top_at": "Γ", "conduction_bottom_at": "Γ", "valence_spin_splitting_meV": 0, "valence_spin_splitting_coefficient_α_eV_Å": "under 0.05", "conduction_spin_splitting_meV": 0, "conduction_spin_splitting_coefficient_α_eV_Å": "under 0.05"}, "structure": {"cell": {"a": 6.049, "c": 8.089}, "sites": [["Fr", "2a", 0, 0, 0], ["Na", "4d", 0, 0.5, 0.25], ["Nb", "2b", 0, 0, 0.5], ["O", "8i", 0.1747, 0.1747, 0.3636]], "relaxed_in": "r²SCAN", "starting_structure": "a guess, made by putting other elements into another crystal's structure, with its cell estimated from like compounds, by learned potentials and a fit to DFT's volumes"}, "ground_state": {"method": "r²SCAN", "program": "dft", "energy_above_hull_meV_per_atom": 58, "magnetic_order": "none"}, "notes_on_the_results": {"notes": ["Without the coupling, the valence edge at Γ has three levels within 535 meV. With it, the second pair of levels there lies 209 meV lower than the first, and the third 800 meV lower. The closest fit to one threefold level has a split-off energy of 480 meV. That doesn't count as a value, since levels so far apart may be unrelated, and fit by chance.", "Without the coupling, the conduction edge isn't a threefold level that lies clear of the other bands, so it gets no split-off energy.", "Spins at the valence edge: the band's two branches lie within 1 meV of each other. Near Γ they have no splitting that is linear in k, or one with a coefficient under 0.05 eV Å. The fit gives about 0.012, which is too small to be resolved here.", "Spins at the conduction edge: the band's two branches lie within 1 meV of each other. Near Γ they have no splitting that is linear in k, or one with a coefficient under 0.05 eV Å."]}, "run_times": {"this_property": ["r²SCAN+SOC single point with band energies (8 atoms, 75 k-points, with a search for the band edges over many further k-points): 16 s on 16 vCPUs (AMD EPYC)."]}}